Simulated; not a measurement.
{"formula": "Sc4SeS3", "space_group": "Pm-3m", "property": "optical response and colour of a metal", "method": {"name": "r²SCAN", "program": "dft", "known_error": "In our tests on 21 metals, its reflectance near 633 nm missed the measured one by 4 percentage points in the median, but by 19 to 28 in copper, TiN and AuAl₂, and in an earlier test by 38 in VN."}, "notes": ["The spectrum is that of independent particles, without local fields or spin–orbit coupling. The free electrons' damping isn't calculated, but taken as 0.1 eV. The transitions between bands are smeared by 0.1 eV, and their lifetimes, which would smooth peaks and dips, are left out.", "A reflectance is a flat surface's at normal incidence, and the colour is that of its mirror reflection in daylight. They and ε are means over polarisations. The film is free-standing and has that mean ε, and the sunlight is AM1.5G. The sphere is far smaller than the wavelength, and a value for a range is a mean over photon energy. The dip is the lowest clear local minimum from 390 to 750 nm, and its place is only rough.", "The lowest plasmon is taken as the first energy at which ε₁ rises through zero with an ε₂ under 2, or under 5 if that zero is sharp. The strongest peak of energy loss can lie far higher."], "caution": "The crystal's structure or ground state is in some doubt; see the notes after the results.", "structure": {"cell": {"a": 5.277}, "sites": [["Sc", "1a", 0, 0, 0], ["Sc", "3c", 0, 0.5, 0.5], ["Se", "1b", 0.5, 0.5, 0.5], ["S", "3d", 0.5, 0, 0]], "relaxed_in": "r²SCAN", "starting_structure": "a calculated one from the Alexandria database"}, "values": {"unscreened_plasma_energy_of_free_electrons_eV": 6.34, "lowest_plasmon_eV": 2.75, "interband_onset_eV": null, "width_of_clear_window_above_plasmon_eV": 0.76, "reflectance_percent": {"450 nm": 17, "550 nm": 63, "633 nm": 74, "650 nm": 76}, "permittivity_at_633_nm": {"ε1": -5.4, "ε2": 2.4}, "dip_in_reflectance": {"wavelength_nm": 420, "reflectance_percent": 2}, "interband_ε2": {"0.5 eV": 4.8, "0.75 eV": 2.1, "1 eV": 1.7, "1.25 eV": 1.5, "1.5 eV": 1.5, "2 eV": 1.8, "3 eV": 0.52, "5 eV": 5.1}, "plasmonic_quality_−ε1/ε2_at_633_nm": 2.2, "colour_CIELAB": {"L*": 83, "a*": -6, "b*": 51, "C*": 51}, "sunlight_absorbed_by_an_opaque_piece_percent": 28, "daylight_through_a_10_nm_film_percent": 78, "absorption_of_a_small_sphere_in_water_um2_per_um3": {"400 to 700 nm": 53, "700 to 1350 nm": 4.4}, "mean_interband_ε2_from_800_to_2500_nm": 2.0}, "ground_state": {"method": "r²SCAN", "program": "dft", "energy_above_hull_meV_per_atom": 62, "magnetic_order": "none"}, "notes_on_the_results": {"notes": ["With the transitions between bands, the lowest plasmon lies at 2.75 eV, where the mean ε₁ rises through zero and ε₂, with the free electrons' part, is 0.98.", "Up to 8 eV, the mean ε₂ of the transitions between bands has local peaks of 1.9 at 2.0 eV and 8.3 at 5.6 eV. It is already over 1 at 0.3 eV, the lowest energy that is looked at, so no onset is given. But it falls under 1 higher up. Counting only energies below 5 eV, it stays there longest from 2.61 eV, and that stretch ends at 3.51 eV. It stays under 1 from the plasmon up to 3.51 eV, which is a clear window of 0.76 eV.", "Between 0.5 and 5 eV, a small sphere of it in water absorbs with its most prominent peak at 2.23 eV, where its cross-section for each volume is 120 μm² per μm³ and ε is −3.2 + 1.9i. The sphere's plasmon needs ε₁ near −3.5 and a small ε₂.", "The remaining notes are on the crystal's structure and ground state.", "Another structure of this formula, one built by analogy with a form of Y₄SeS₃, in space group P6_3/mmc, lies 51 meV per atom below the crystal."]}, "run_times": {"this_property": ["r²SCAN single point with independent-particle optics (8 atoms, 500 k-points, 107 bands, k·p interpolation between the k-points): 47 s on 4 vCPUs (AMD EPYC)."]}}